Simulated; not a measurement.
{"series": "Selective deposition: AlMe₃ [trimethylaluminium], with no inhibitor, on two surfaces. The first is each member in turn, and the second is amorphous SiO₂ with 4.1 OH per nm²", "what_changes": "the first surface", "about": "These values are gathered from the members' own records, and the series may have further members that aren't given here. A pair of members is compared in the methods that have both. The methods disagree on it if two put it in opposite orders, each by more than any stated margin, and it's otherwise too close to tell if one is within that margin. Signs are counted likewise. A percentage is null where the mean size is within the margin. Agreement between methods doesn't show that they're right.", "quantities": [{"quantity": "log₁₀ of the precursor's uptake on the first surface over that on the second, at 250 °C", "methods_and_checks": ["Plane-wave PAW DFT, on periodic slabs. Learned potentials quenched any glass and proposed the poses and paths, and r²SCAN+rVV10 refined the lowest, so it gives the structures, bond lengths and charges. The other functionals' energies are single points on those structures, with hybrids only where the slab has a gap. A lower pose or path may exist, and only a few sorts of first reaction were searched. Rates are by transition-state theory, with the precursor at 10 Pa, and some vibrations only estimated. They can't exceed the collisions, so methods that reach that limit agree whatever their barriers. The precursor's uptake is how often an empty site gains it for at least a second. Where the bound molecule stays that long, every collision is assumed to count, less any that a calculated saddle before that state turns back. Otherwise it's the collisions times the chance of its likeliest reaction that leaves its central atom there. It has a range where a product can fall back or carry that atom off, or where the whole molecule, if it ignored its neighbours, would fill most sites but leaves within a second, as the further step that uses that state up takes a second or no time. Where r²SCAN+rVV10 has a by-product leave within that second, its calculated exit is the further step, and gives no range. A method that gives a member such a range has no value for it, so the tallies leave it out, and can overstate the agreement. An H that splits off on a metal is assumed not to return. rev-vdW-DF2 and optB88-vdW are close kin, so their agreement shows little. A star marks what is bound to the surface, and ·H a molecule or ligand that has taken up a hydrogen. This method's transition states missed our check against measurements: r²SCAN+rVV10 put 18 of 19, mostly of small molecules on silicon and metals, lower against the gas than experiments do, and was off by 0.38 eV on average (76% of their mean size, or 3.7 decades in a rate at 250 °C), and rev-vdW-DF2 by 0.30 eV (59%). A second check judged r²SCAN+rVV10's mean errors by pass marks that we fixed beforehand. Its measurements are mostly of small molecules, and its desorptions mostly of weakly bound ones, near 200 K. The 55 free-energy barriers to desorption from metals were 22% off, mostly too high, which passes, but is no better than guessing one value for all (rev-vdW-DF2 was 30% off, mostly too low, and misses). Without Au and Ag r²SCAN+rVV10's error is 32%, which would miss. The 31 on bare oxides and graphite were 18% off, which passes (rev-vdW-DF2 was 29% off, and misses). The 20 prefactors of desorption were 1.5 decades off, mostly too high, which only just passes, but is no better than guessing one value for all. The 16 free-energy barriers to a first reaction on metals were 26% off, mostly too low, which misses (rev-vdW-DF2 was 26% off, mostly too low, and misses). The 14 free-energy barriers to a layer's decomposition on metals were 51% off, mostly too high, which misses, and is no better than guessing one value for all (rev-vdW-DF2 was 50% off, and misses). The worst was four times too high, in a perfect layer that left its fragments no free site, and 3 more layers gave no value. The 10 chances that a precursor reacts at a collision were 4.2 decades off, too high in 8, which misses, and is no better than guessing one value for all (rev-vdW-DF2 was 4.0 decades off, too high in 8, and misses). About half of those references are our estimates from the dose that saturates a face, whereas the calculation is for its best site. The 12 chances that H₂ or CH₄ reacts at a collision with a metal were 1.6 decades off, too high in 12, which passes (rev-vdW-DF2 was 1.0 decades off, too high in 10, and passes). The 43 full layers' densities were 27% off, which misses. On metals the outcome was right for 42 of 43 molecules that react on heating, and 18 of 27 that leave whole, which misses. Another 5 of its slowest cases hadn't ended. No rate was checked for a precursor of Mo, Ru or Hf, on a native oxide, or for any precursor on a layer. Such calculations failed our test of whether they predict a measured selectivity. A kinetic rule, which we fixed beforehand, turned their energies into a call of growth on one surface, on the other, or with no selectivity. It was right for 22 of 50 published cases (44%), where always saying “no selectivity” is right for 25. Of the 25 selective cases it got 6 and had 3 backwards, and it called 9 of the other 25 selective. Where all the functionals agreed it was right for 19 of 38. On 24 further cases it got 11, as does that same guess. This tests the slabs, the energies and that rule together, and says nothing of any one energy's accuracy. The simpler comparisons of rates that are given here weren't tested themselves, and neither they nor the methods' agreement should be read as a forecast of whether or where a film grows. Each surface is one small, ideal patch, which is taken to stay as it is. A rate is that of the most reactive site that was found, however scarce, so a face with few such sites can seem as reactive as one with many. Steps, grain boundaries, dirt, later reactions, the precursor's decomposition in the gas and the growth of nuclei are left out, so a ratio of first steps' rates isn't a film's selectivity."], "members": [{"member": "Cu₂O(100) with 5.6 bridging OH per nm² (a model of copper's native oxide)", "note": "By r²SCAN+rVV10, on oxidised Cu the precursor is taken up by reacting (O–H* + AlMe₃ → O–AlMe₂* + CH₄), at about 10^4 s⁻¹. On SiO₂ the precursor is taken up by reacting (O–H* + AlMe₃ → O–AlMe₂* + CH₄), at about 10^4 s⁻¹. Its calculated uptake is within tenfold on the two by all 4 methods. It's over 1 s⁻¹ on both by all 4 methods.", "r²SCAN+rVV10": 0.0, "rev-vdW-DF2": 0.0, "optB88-vdW": 0.0, "HSE06-D3(BJ)": 0.0}, {"member": "TiN(111), with a full layer of O in the places of the next N, and H on one O in three", "note": "By r²SCAN+rVV10, on oxidised TiN the precursor is taken up by reacting (O–H* + AlMe₃ → O–AlMe₂* + CH₄), at about 10^4 s⁻¹. On SiO₂ the precursor is taken up by reacting (O–H* + AlMe₃ → O–AlMe₂* + CH₄), at about 10^4 s⁻¹. Its calculated uptake is within tenfold on the two by all 3 methods. It's over 1 s⁻¹ on both by all 3 methods. Our oxidised TiN ends in a closed, ordered layer, in which each O is bonded to three Ti, with no terminal OH or open Ti. In r²SCAN+rVV10 at 250 °C, eight inhibitors reacted 3 to 26 decades more slowly on it than on our amorphous TiO₂, so a real, disordered oxide on TiN may be far more reactive.", "r²SCAN+rVV10": 0.0, "rev-vdW-DF2": 0.0, "optB88-vdW": 0.0}, {"member": "a disordered RuO₂ layer on Ru(0001), with 3.8 OH per nm² (a model of ruthenium's native oxide)", "note": "By r²SCAN+rVV10, on oxidised Ru the precursor binds by 2.3 eV and stays, and is assumed to be taken up at every collision, which is an upper limit, as any barrier on its way in is left out. On oxidised Ru the face has to rearrange to reach its bound state. On SiO₂ the precursor is taken up by reacting (O–H* + AlMe₃ → O–AlMe₂* + CH₄), at about 10^4 s⁻¹. Its calculated uptake is within tenfold on the two by all 3 methods. It's over 1 s⁻¹ on both by all 3 methods. Its binding on oxidised Ru has these doubts. The face has rearranged under the bound molecule, in that 1 of its Ru–O bonds parted. The binding includes that, and no barrier to it was searched for. In r²SCAN+rVV10 the sizes of the face's moments grow by 3 μB in all under the bound molecule, and the binding includes that change. The search for poses also met a reacted state (AlMe₃ → AlCH₃* + C₂H₆*) at about -5.7 eV in r²SCAN+rVV10, below the bound molecule and every product on the surface that is given. No path to it is given, so the molecule may be held more firmly than these values and rates suggest.", "r²SCAN+rVV10": 0.0, "rev-vdW-DF2": 0.0, "optB88-vdW": 0.0}, {"member": "bare Co(0001)", "note": "By r²SCAN+rVV10, on Co(0001) the precursor is taken up by reacting (AlMe₃ → AlMe₂* + Me*), at about 10^4 s⁻¹. On Co(0001) DFT didn't search for a barrier on the way to that path's start, so the rate may be too high. On SiO₂ the precursor is taken up by reacting (O–H* + AlMe₃ → O–AlMe₂* + CH₄), at about 10^4 s⁻¹. Its calculated uptake is within tenfold on the two by r²SCAN+rVV10, but left undecided between the two by rev-vdW-DF2 and optB88-vdW. It's over 1 s⁻¹ on both by all 3 methods. Its binding on Co(0001) has these doubts. The bound molecule has a bond far longer than in the gas (Al–C, by 27%), so it's only loosely called whole. The search for poses also met a reacted state (AlMe₃ → AlCH₃* + CH₃* + CH₃*) at about -2.4 eV in r²SCAN+rVV10, below the bound molecule and every product on the surface that is given. No path to it is given, so the molecule may be held more firmly than these values and rates suggest.", "r²SCAN+rVV10": -0.1}, {"member": "bare Cu(111)", "note": "By r²SCAN+rVV10, on Cu(111) the precursor is taken up by reacting (AlMe₃ → C₃H₈Al* + H*, by C–H scission), at about 10^1 s⁻¹, or at about 10^4 s⁻¹ if the product of another path (AlMe₃ → AlMe₂* + Me*), which can fall back, is used up at once. On Cu(111) that holds only if the H that it loses doesn't return. On SiO₂ the precursor is taken up by reacting (O–H* + AlMe₃ → O–AlMe₂* + CH₄), at about 10^4 s⁻¹. Its calculated uptake is left undecided between the two by all 3 methods. It's over 1 s⁻¹ on both by r²SCAN+rVV10."}, {"member": "bare Mo(110)", "note": "By r²SCAN+rVV10, on Mo(110) the precursor binds by 2.2 eV and stays, and is assumed to be taken up at every collision, which is an upper limit, as any barrier on its way in is left out. On SiO₂ the precursor is taken up by reacting (O–H* + AlMe₃ → O–AlMe₂* + CH₄), at about 10^4 s⁻¹. Its calculated uptake is within tenfold on the two by all 3 methods. It's over 1 s⁻¹ on both by all 3 methods. Its binding on Mo(110) has these doubts. The search for poses also met a reacted state (AlMe₃ → AlCH₃* + CH₃* + CH₃*) at about -3.4 eV in r²SCAN+rVV10, below the bound molecule and every product on the surface that is given. No path to it is given, so the molecule may be held more firmly than these values and rates suggest.", "r²SCAN+rVV10": 0.0, "rev-vdW-DF2": 0.0, "optB88-vdW": 0.0}, {"member": "bare TiN(100)", "note": "By r²SCAN+rVV10, on TiN(100) the precursor binds by 2.2 eV and stays, and is assumed to be taken up at every collision, which is an upper limit, as any barrier on its way in is left out. On SiO₂ the precursor is taken up by reacting (O–H* + AlMe₃ → O–AlMe₂* + CH₄), at about 10^4 s⁻¹. Its calculated uptake is within tenfold on the two by r²SCAN+rVV10, but left undecided between the two by rev-vdW-DF2 and optB88-vdW. It's over 1 s⁻¹ on both by r²SCAN+rVV10.", "r²SCAN+rVV10": 0.0}, {"member": "bare W(110)", "note": "By r²SCAN+rVV10, on W(110) the precursor binds by 2.3 eV and stays, and is assumed to be taken up at every collision, which is an upper limit, as any barrier on its way in is left out. On SiO₂ the precursor is taken up by reacting (O–H* + AlMe₃ → O–AlMe₂* + CH₄), at about 10^4 s⁻¹. Its calculated uptake is within tenfold on the two by all 3 methods. It's over 1 s⁻¹ on both by all 3 methods.", "r²SCAN+rVV10": 0.0, "rev-vdW-DF2": 0.0, "optB88-vdW": 0.0}], "agreement": {"margin": 1.0, "all methods": {"on_each_member's_sign": {"agree": 0, "disagree": 0, "too_close_to_tell": 5}, "on_each_pair's_order": {"agree": 0, "disagree": 0, "too_close_to_tell": 10}}, "rev-vdW-DF2 against r²SCAN+rVV10": {"on_each_member's_sign": {"agree": 0, "disagree": 0, "too_close_to_tell": 5}, "on_each_pair's_order": {"agree": 0, "disagree": 0, "too_close_to_tell": 10}, "mean_difference": 0.0, "mean_absolute_difference_as_percent_of_the_mean_size": null, "mean_absolute_difference_in_changes_between_members_as_percent_of_their_mean_size": null}, "optB88-vdW against r²SCAN+rVV10": {"on_each_member's_sign": {"agree": 0, "disagree": 0, "too_close_to_tell": 5}, "on_each_pair's_order": {"agree": 0, "disagree": 0, "too_close_to_tell": 10}, "mean_difference": 0.0, "mean_absolute_difference_as_percent_of_the_mean_size": null, "mean_absolute_difference_in_changes_between_members_as_percent_of_their_mean_size": null}}}, {"quantity": "the precursor's binding energy on the first clean surface less that on the second, in eV, which is negative where the first binds it more strongly", "methods_and_checks": ["Plane-wave PAW DFT, on periodic slabs. Learned potentials quenched any glass and proposed the poses and paths, and r²SCAN+rVV10 refined the lowest, so it gives the structures, bond lengths and charges. The other functionals' energies are single points on those structures, with hybrids only where the slab has a gap. A lower pose or path may exist, and only a few sorts of first reaction were searched. This method's transition states missed our check against measurements: r²SCAN+rVV10 put 18 of 19, mostly of small molecules on silicon and metals, lower against the gas than experiments do, and was off by 0.38 eV on average (76% of their mean size, or 3.7 decades in a rate at 250 °C), and rev-vdW-DF2 by 0.30 eV (59%). A second check judged r²SCAN+rVV10's mean errors by pass marks that we fixed beforehand. Its measurements are mostly of small molecules, and its desorptions mostly of weakly bound ones, near 200 K. The 55 free-energy barriers to desorption from metals were 22% off, mostly too high, which passes, but is no better than guessing one value for all (rev-vdW-DF2 was 30% off, mostly too low, and misses). Without Au and Ag r²SCAN+rVV10's error is 32%, which would miss. The 31 on bare oxides and graphite were 18% off, which passes (rev-vdW-DF2 was 29% off, and misses). The 20 prefactors of desorption were 1.5 decades off, mostly too high, which only just passes, but is no better than guessing one value for all. The 16 free-energy barriers to a first reaction on metals were 26% off, mostly too low, which misses (rev-vdW-DF2 was 26% off, mostly too low, and misses). The 14 free-energy barriers to a layer's decomposition on metals were 51% off, mostly too high, which misses, and is no better than guessing one value for all (rev-vdW-DF2 was 50% off, and misses). The worst was four times too high, in a perfect layer that left its fragments no free site, and 3 more layers gave no value. The 10 chances that a precursor reacts at a collision were 4.2 decades off, too high in 8, which misses, and is no better than guessing one value for all (rev-vdW-DF2 was 4.0 decades off, too high in 8, and misses). About half of those references are our estimates from the dose that saturates a face, whereas the calculation is for its best site. The 12 chances that H₂ or CH₄ reacts at a collision with a metal were 1.6 decades off, too high in 12, which passes (rev-vdW-DF2 was 1.0 decades off, too high in 10, and passes). The 43 full layers' densities were 27% off, which misses. On metals the outcome was right for 42 of 43 molecules that react on heating, and 18 of 27 that leave whole, which misses. Another 5 of its slowest cases hadn't ended. No rate was checked for a precursor of Mo, Ru or Hf, on a native oxide, or for any precursor on a layer. These are calculated steps on ideal slabs, and no forecast of whether or where a film grows, even where the methods agree. A rule that we built on such steps called 22 of 50 published cases of selective deposition rightly (44%), where always saying “no selectivity” gets 25."], "members": [{"member": "Cu₂O(100) with 5.6 bridging OH per nm² (a model of copper's native oxide)", "r²SCAN+rVV10": -0.29, "rev-vdW-DF2": -0.2, "optB88-vdW": -0.22, "HSE06-D3(BJ)": -0.4}, {"member": "TiN(111), with a full layer of O in the places of the next N, and H on one O in three", "note": "Our oxidised TiN ends in a closed, ordered layer, in which each O is bonded to three Ti, with no terminal OH or open Ti. In r²SCAN+rVV10 at 250 °C, eight inhibitors reacted 3 to 26 decades more slowly on it than on our amorphous TiO₂, so a real, disordered oxide on TiN may be far more reactive.", "r²SCAN+rVV10": -0.55, "rev-vdW-DF2": -0.51, "optB88-vdW": -0.53}, {"member": "a disordered RuO₂ layer on Ru(0001), with 3.8 OH per nm² (a model of ruthenium's native oxide)", "note": "Its binding on oxidised Ru has these doubts. The face has rearranged under the bound molecule, in that 1 of its Ru–O bonds parted. The binding includes that, and no barrier to it was searched for. In r²SCAN+rVV10 the sizes of the face's moments grow by 3 μB in all under the bound molecule, and the binding includes that change. The search for poses also met a reacted state (AlMe₃ → AlCH₃* + C₂H₆*) at about -5.7 eV in r²SCAN+rVV10, below the bound molecule and every product on the surface that is given. No path to it is given, so the molecule may be held more firmly than these values and rates suggest.", "r²SCAN+rVV10": -1.17, "rev-vdW-DF2": -0.79, "optB88-vdW": -0.79}, {"member": "bare Co(0001)", "note": "Its binding on Co(0001) has these doubts. The bound molecule has a bond far longer than in the gas (Al–C, by 27%), so it's only loosely called whole. The search for poses also met a reacted state (AlMe₃ → AlCH₃* + CH₃* + CH₃*) at about -2.4 eV in r²SCAN+rVV10, below the bound molecule and every product on the surface that is given. No path to it is given, so the molecule may be held more firmly than these values and rates suggest.", "r²SCAN+rVV10": -0.41, "rev-vdW-DF2": -0.4, "optB88-vdW": -0.19}, {"member": "bare Cu(111)", "r²SCAN+rVV10": 0.05, "rev-vdW-DF2": 0.21, "optB88-vdW": 0.32}, {"member": "bare Mo(110)", "note": "Its binding on Mo(110) has these doubts. The search for poses also met a reacted state (AlMe₃ → AlCH₃* + CH₃* + CH₃*) at about -3.4 eV in r²SCAN+rVV10, below the bound molecule and every product on the surface that is given. No path to it is given, so the molecule may be held more firmly than these values and rates suggest.", "r²SCAN+rVV10": -1.01, "rev-vdW-DF2": -0.9, "optB88-vdW": -0.68}, {"member": "bare TiN(100)", "r²SCAN+rVV10": -1.01, "rev-vdW-DF2": -0.85, "optB88-vdW": -0.82}, {"member": "bare W(110)", "r²SCAN+rVV10": -1.11, "rev-vdW-DF2": -0.89, "optB88-vdW": -0.62}], "agreement": {"margin": 0.05, "all methods": {"on_each_member's_sign": {"agree": 7, "disagree": 0, "too_close_to_tell": 1}, "on_each_pair's_order": {"agree": 21, "disagree": 5, "too_close_to_tell": 2}}, "rev-vdW-DF2 against r²SCAN+rVV10": {"on_each_member's_sign": {"agree": 7, "disagree": 0, "too_close_to_tell": 1}, "on_each_pair's_order": {"agree": 22, "disagree": 3, "too_close_to_tell": 3}, "mean_difference": 0.146, "mean_absolute_difference_as_percent_of_the_mean_size": 20.9, "mean_absolute_difference_in_changes_between_members_as_percent_of_their_mean_size": 25.2}, "optB88-vdW against r²SCAN+rVV10": {"on_each_member's_sign": {"agree": 7, "disagree": 0, "too_close_to_tell": 1}, "on_each_pair's_order": {"agree": 23, "disagree": 2, "too_close_to_tell": 3}, "mean_difference": 0.246, "mean_absolute_difference_as_percent_of_the_mean_size": 35.2, "mean_absolute_difference_in_changes_between_members_as_percent_of_their_mean_size": 35.6}}}]}